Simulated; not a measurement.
{"formula": "WRh3Ir2", "space_group": "Pmmn", "property": "electric field gradients and quadrupole couplings", "method": {"name": "r²SCAN", "program": "dft", "known_error": "These runs use's own PAW data, which differ from the ground state's."}, "notes": ["The gradients are for atoms at rest. Vzz is the tensor's principal value of largest size. A coupling is the size of eQVzz/h, for the isotope's tabulated quadrupole moment Q (Stone, IAEA, INDC(NDS)-0833, 2021). A site's number counts its element's sites in the structure's order.", "Spin–orbit coupling is left out, which can move the gradients at and beside W and Ir. In our tests it moved some heavy elements' by next to nothing, and Bi's in Bi₂Se₃ by over half.", "We haven't compared a gradient at W with measurement, so the known error doesn't cover it."], "caution": "Some of these results are doubtful; see the notes after them.", "values": {"sites": {"W": {"Vzz_1e21_V_per_m2": 9.29, "asymmetry": 0.19}, "Rh1": {"Vzz_1e21_V_per_m2": -3.08, "asymmetry": 0.23}, "Rh2": {"Vzz_1e21_V_per_m2": 2.59, "asymmetry": 0.22}, "Ir": {"Vzz_1e21_V_per_m2": 9.87, "asymmetry": 0.22, "Vzz_axis": "at 54° to its shortest bond (to Rh)", "isotope": "191Ir", "quadrupole_coupling_size_MHz": 195, "highest_NQR_line_MHz": 98.2}}}, "structure": {"origin_choice": 2, "cell": {"a": 4.355, "b": 8.24, "c": 4.734}, "sites": [["W", "2a", 0.25, 0.25, 0.0829], ["Rh", "2b", 0.25, 0.75, 0.5858], ["Rh", "4e", 0.25, 0.0842, 0.5795], ["Ir", "4e", 0.25, 0.5823, 0.0898]], "relaxed_in": "r²SCAN", "starting_structure": "a calculated one from the Alexandria database"}, "ground_state": {"method": "r²SCAN", "program": "dft", "energy_above_hull_meV_per_atom": 48, "magnetic_order": "none"}, "notes_on_the_results": {"notes": ["By Löwdin's projections in the DFT code, Ir's d orbitals hold 7.86 electrons, and dxy + dx²−y² − (dxz + dyz)/2 − dz² is +0.02, with z along the axis of Vzz. These counts move charge from anions to cations, so they compare only between sites with like neighbours, and to about 0.03 electron. A positive imbalance makes Vzz more positive, but uneven p orbitals, which aren't counted, often outweigh it.", "The gradient at Ir is less sure than the known error says.", "At W, Rh1 and Rh2, a coarser mesh of k-points may change the gradient by up to a quarter, or by 0.04 × 10²¹ V/m² where it is small."]}, "run_times": {"this_property": ["r²SCAN single point with electric field gradients (12 atoms, 1,100 k-points): 87 s on 4 vCPUs (Intel Xeon).", "r²SCAN single point with electric field gradients on a coarser k-mesh as a check (12 atoms, 540 k-points): 81 s on 4 vCPUs (Intel Xeon).", "r²SCAN single point (12 atoms, 540 k-points): 16 s on 16 vCPUs (Intel Xeon).", "Together these used 15 vCPU-minutes."]}}